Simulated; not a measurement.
{"formula": "Tl2FeSbF6", "space_group": "P2_1/m", "property": "magnetic ordering temperature, exchange couplings and magnons", "method": {"name": "r²SCAN+U+rVV10 (U = 2.5 eV on Fe) fit to collinear orders' energies, with a classical Monte Carlo", "program": "The DFT code and UppASD 6.0.2", "known_error": "On oxides and fluorides with a U it was mostly too low, and came within a quarter of the measured ordering temperature for 7 of 9 in our first test but only 1 of 11 in a second, where it gave 0.1 to 2 times the measured one, and it was far too high for a ferromagnetic iodide."}, "notes": ["These values belong to the calculated collinear order, which may well not be the real one, and another order would have others.", "The couplings are from the energies of collinear orders, with the relaxed crystal held. 14 runs were made, in cells of up to 80 atoms. The k-meshes have 16 to 36 points.", "The Curie–Weiss temperature is much rougher than an ordering temperature, and can have the wrong sign where couplings compete.", "With the same couplings, quantum spins S would have mean-field and Curie–Weiss temperatures (S + 1)/S times as large as these classical ones.", "With a U the couplings and magnons may still be too strong. Classical spins order too low, which can hide that in the temperature.", "The values leave out spin–orbit coupling.", "The remaining notes are on the crystal's structure and ground state.", "In our tests on five chlorides and bromides, the gap in r²SCAN with a U was up to 1.5 eV too narrow. We have tested no fluoride, whose gap may be several eV too narrow.", "r²SCAN+U+rVV10 can choose the wrong magnetic order, or give one to a crystal that really has none.", "With a U, an order of the d orbitals can distort a crystal far more than it really does."], "caution": "Some of these results are doubtful; see the notes after them.", "values": {"neel_temperature_K": null}, "structure": {"cell": {"a": 5.61, "b": 10.141, "c": 6.086, "beta": 90.16}, "sites": [["Tl", "4f", 0.2406, 0.0023, 0.2526], ["Fe", "2e", 0.7321, 0.25, 0.314], ["Sb", "2e", 0.2299, 0.25, 0.8085], ["F", "2e", 0.0631, 0.25, 0.4815], ["F", "2e", 0.4188, 0.25, 0.123], ["F", "2e", 0.5668, 0.25, 0.6368], ["F", "2e", 0.9065, 0.25, 0.0121], ["F", "4f", 0.2889, 0.5561, 0.6637]], "relaxed_in": "r²SCAN+U+rVV10 (U = 2.5 eV on Fe)", "starting_structure": "a calculated one from the Alexandria database"}, "ground_state": {"method": "r²SCAN+U+rVV10", "program": "dft", "energy_above_hull_meV_per_atom": 179, "magnetic_order": "antiferromagnetic"}, "notes_on_the_results": {"notes": ["The fit is too poor for any of the figures below to be given as a value. Such a misfit comes from couplings of more than two spins, from orbitals that are filled differently in different orders, or from longer couplings than could be fitted.", "They are fitted to E = −Σ J e·e over pairs of unit vectors, so a positive J favours parallel spins. There are 7 couplings, out to 8.3 Å, which take in those of longer bonds. Of the couplings, 5 are too small to tell from none, and taken as none. The fit misses the energies by 2.8 meV per spin, where those energies span 18 meV per spin. The spins are Fe 3.0 μB, by the orders' net moments.", "The chief couplings in meV, each with the first atom's number of such neighbours and how their spins lie: Fe–Fe −2.72 (2 at 5.61 Å, parallel), −4.06 (2 at 7.03 Å, opposed).", "All of one atom's couplings add up to: Fe +2.68 meV. In such a sum each counts as positive where it favours this order. In the model, parallel spins lie 8.1 meV per spin above this order, with the structure held.", "Cooled in UppASD, the model ends in a spiral or canted state, 5.4 meV per spin below this order. That gain is 80.2% of the cooled state's energy. In that state the Fe–Fe pairs at 5.61 Å that are parallel in this order have a mean cosine of −1.00. The gain is under twice what the fit misses its own energies by, so it doesn't show which state is really lower.", "In a classical Monte Carlo (UppASD) the cooled state orders at 22 K, against 52 K in mean field. That state isn't the collinear order that was calculated. In one direction its order has next to no stiffness, since its layers or chains are hardly coupled or since couplings cancel, and a lone layer or chain of such spins never quite orders. So the Monte Carlo's figure is only an estimate: the temperature at which the order spreads across the finite sample that was simulated, or across one of its layers. Whether and where the real crystal orders would depend on its anisotropy and on quantum fluctuations, which are left out. The Curie–Weiss temperature is −52 K for these classical spins.", "The remaining notes are on the crystal's structure and ground state.", "The crystal's relaxation began in space group Pmmn with 20 atoms in the primitive cell, and didn't keep that symmetry."]}, "run_times": {"this_property": ["r²SCAN+U+rVV10 single point, 14 runs (spin-polarised): from 17 s (40 atoms, 36 k-points) to 4.4 min (80 atoms, 16 k-points) on 16 vCPUs (Intel Xeon), summing to 19 min.", "UppASD, classical Heisenberg Monte Carlo temperature scan with the model's ground state (4 spins and 8 couplings per cell, supercells of some thousands of spins): 1.9 min on 16 vCPUs (AMD EPYC).", "Together these used 5.5 vCPU-hours."]}}